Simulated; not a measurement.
{"formula": "TaNb4B6", "space_group": "Cmmm", "property": "plasma frequency and Fermi velocity", "method": {"name": "r²SCAN", "program": "The DFT code and BoltzTraP2 26.3.1", "known_error": "In our tests on 28 metals, its plasma frequencies missed the measured ones by 13% in the median and were mostly too high, most of all in the magnets Fe and FeSn, at 1.7 and 2.6 times the measured."}, "notes": ["BoltzTraP2 interpolated the bands from 818 irreducible k-points. The sums over the Fermi surface are at 300 K, without spin–orbit coupling. The plasma frequency is Drude's, unscreened. All electrons are taken to have one mean free path λ, which isn't calculated. Correlations that make electrons heavier are left out."], "structure": {"cell": {"a": 3.152, "b": 22.79, "c": 3.298}, "sites": [["Ta", "2a", 0, 0, 0], ["Nb", "4i", 0, 0.386, 0], ["Nb", "4j", 0, 0.1942, 0.5], ["B", "4i", 0, 0.2725, 0], ["B", "4j", 0, 0.0814, 0.5], ["B", "4j", 0, 0.4606, 0.5]], "relaxed_in": "r²SCAN", "starting_structure": "a calculated one from the Open Quantum Materials Database"}, "values": {"plasma_frequency_eV": 5.09, "rms_fermi_velocity_1e5_m_per_s": 6.36, "resistivity_times_mean_free_path_1e-16_ohm_m2": 12.6, "lowest_plasma_frequency_eV": 4.86, "highest_plasma_frequency_eV": 5.31, "resistivity_times_mean_free_path_along_best_axis_1e-16_ohm_m2": 11.7, "resistivity_times_mean_free_path_along_worst_axis_1e-16_ohm_m2": 13.9}, "ground_state": {"method": "r²SCAN", "program": "dft", "energy_above_hull_meV_per_atom": 14, "magnetic_order": "none"}, "notes_on_the_results": {"notes": ["The plasma frequency is 5.31 eV along a, 5.10 along b and 4.86 along c, with a root mean square of 5.09. On their own k-mesh, these sums have 0.26 states per eV and atom at the Fermi level.", "The resistivity times λ is 11.7 × 10⁻¹⁶ Ω m² along a, 12.5 along b and 13.9 along c, with a harmonic mean of 12.6."]}, "run_times": {"this_property": ["r²SCAN single point with band energies, 5 runs (11 atoms, 560 k-points): from 9 s (bands at 128 k-points) to 16 s (bands at 320 k-points) on 16 vCPUs (AMD EPYC), summing to 66 s.", "BoltzTraP2, band interpolation and Boltzmann transport, 3 runs (11 atoms, 6 bands): from 6 s (128 irreducible k-points) to 10 s (818 irreducible k-points) on 4 vCPUs (AMD EPYC), summing to 23 s.", "Together these used 19 vCPU-minutes."]}}